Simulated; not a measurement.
{"formula": "Zr4FePt", "space_group": "I422", "property": "relaxed structure and formation energy", "method": {"name": "r²SCAN", "program": "dft", "known_error": "On magnetic metals in our tests, it missed measured formation enthalpies by 0.08 eV per atom and volumes by 2% on average. Its competing phases and elements may have used any of our builds. Put on one zero, their energies agreed within 0.13 meV per atom in nine of ten, but about one magnetic run in fifty ended in another state."}, "notes": ["A learned potential took the relaxation's first steps, and DFT finished it. No distortion of lower symmetry was looked for, except any that an order of spins or orbitals brings, so the crystal may be unstable against one.", "The values with spin–orbit coupling rest on a further run, with no atom moved and the spins started along c. All the others leave it out.", "The hull is built from a list of measured and predicted phases of these elements, in the same method. Most of those were relaxed by a learned potential and then loosely by DFT, which in a few left the potential's cell as it was.", "In our tests the cohesive energies of 22 transition metals missed by 0.4 eV per atom on average, and a compound carries its elements' errors in proportion.", "The states at the Fermi level are averaged over about 0.1 eV.", "The formation energy is relative to ω-Zr (lower in r²SCAN than its usual form), ferromagnetic bcc Fe and fcc Pt.", "r²SCAN puts the magnetic metals Cr, Fe and Co too low in energy beside many of their compounds, so one that has been made can seem unstable, most of all where that element is among its competing phases. In our tests, the formation energies of CoSb, Co₂P, Zr₂Co, HfCo₂, FeGe, FeSi and Cr₃Si lay about 0.1 to 0.2 eV per atom above measured ones, but those of Pt's alloys with Cr or Fe (CrPt₃, FePt, FePt₃ and Fe₃Pt) lay about as far below.", "r²SCAN can give a metal moments that are too large, or that the real one lacks, and can choose the wrong order."], "values": {"formation_energy_eV_per_atom": -0.41, "energy_above_hull_meV_per_atom": 60, "cohesive_energy_eV_per_atom": 5.93, "band_gap_eV": 0.0, "states_at_fermi_level_per_eV_per_atom": 0.99, "unenhanced_sommerfeld_coefficient_mJ_per_K2_per_mol_of_atoms": 2.34, "density_g_per_cm3": 8.59, "volume_Å3_per_atom": 19.85, "magnetic_order": "ferromagnetic", "kind_of_order_is_decided_in_this_method": true, "net_moment_μB_per_formula_unit": 2.24, "formation_energy_with_spin_orbit_eV_per_atom": -0.417, "band_gap_with_spin_orbit_eV": 0.0, "states_at_fermi_level_with_spin_orbit_per_eV_per_atom": 1.01, "dimensions_of_bonding": 3, "is_polar": false, "nearest_neighbours_Å": {"Fe–Pt": 2.66, "Zr–Fe": 2.84}, "neighbours": {"Zr": "2 Fe at 2.84 Å, 2 Pt at 2.84 Å and 11 Zr at 3.05 to 3.55 Å", "Fe": "2 Pt at 2.66 Å and 8 Zr at 2.84 Å", "Pt": "2 Fe at 2.66 Å and 8 Zr at 2.84 Å"}, "lowest_mixture_of_other_formulas": [{"formula": "Zr3Pt", "space_group": "I-42m", "share_of_atoms": 0.667, "formation_energy_eV_per_atom": -0.63, "structure_is_from": "our own calculations"}, {"formula": "ZrFe2", "space_group": "Fd-3m", "share_of_atoms": 0.25, "formation_energy_eV_per_atom": -0.199, "structure_is_from": "the Materials Project"}, {"formula": "Zr", "share_of_atoms": 0.083}], "energy_above_that_mixture_meV_per_atom": 60}, "structure": {"cell": {"a": 6.697, "c": 5.312}, "sites": [["Zr", "8j", 0.1611, 0.6611, 0.25], ["Fe", "2a", 0, 0, 0], ["Pt", "2b", 0, 0, 0.5]], "relaxed_in": "r²SCAN", "before_relaxation": {"source": "a calculated one, made by putting other elements into a structure from the Materials Project or the Crystallography Open Database and relaxing it with the learned potential PET-OMat", "space_group": "I422", "cell": {"a": 6.531, "c": 5.529}, "sites": [["Zr", "8j", 0.1675, 0.6675, 0.25], ["Fe", "2a", 0, 0, 0], ["Pt", "2b", 0, 0, 0.5]]}}, "notes_on_the_results": {"notes": ["Another structure of this formula, one from Alexandria in space group P4/mcc, lies 8 meV per atom above the crystal."]}, "run_times": {"relaxation_and_ground_state": ["r²SCAN single point, 12 runs: from 5 s (6 atoms, 256 k-points, light settings) to 4.0 min (12 atoms, 384 k-points, spin-polarised) on 4 vCPUs, summing to 13 min.", "r²SCAN single point, 2 runs (24 atoms, spin-polarised): 49 s (80 k-points, light settings) and 2.1 min (192 k-points) on 16 vCPUs.", "r²SCAN relaxation (6 atoms, 7×7×7 k-mesh, spin-polarised, 7 steps): 91 s on 4 vCPUs (Intel Xeon Platinum 8375C).", "r²SCAN relaxation, 2 runs (spin-polarised): 6 s (12 atoms, 180 k-points, 6 steps) and 8 s (24 atoms, 96 k-points, 5 steps) on one H100 GPU.", "r²SCAN single point with band energies (6 atoms, 768 k-points, bands at 216 k-points, spin-polarised): 46 s on 4 vCPUs (AMD EPYC 9R45).", "r²SCAN single point with density of states (6 atoms, 6×6×6 k-mesh, 12×12×12 k-mesh for the density of states, spin-polarised): 16 s on 4 vCPUs (AMD EPYC 9R45).", "r²SCAN+SOC single point with density of states (6 atoms, 6×6×6 k-mesh, 12×12×12 k-mesh for the density of states): 2.4 min on 4 vCPUs (Intel Xeon 6975P-C).", "Together these used 1.9 vCPU-hours and 14 s of an H100."]}}